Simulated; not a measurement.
{"formula": "SiO2", "space_group": "Cc", "property": "spin–orbit splittings at the band edges", "method": {"name": "r²SCAN with spin–orbit coupling", "program": "dft", "known_error": "In our tests on 11 semiconductors with no atom heavier than tellurium, r²SCAN's split-off energies were typically 5% under the measured ones (in Carrier and Wei, arXiv:cond-mat/0403409), while its gaps are usually too narrow, and its spin splittings have had only one test against measurement (Sakano et al., arXiv:1205.3005)."}, "notes": ["The bands, and so the gap, were made self-consistent with spin–orbit coupling, with no atom moved.", "The remaining notes are on the crystal's structure and ground state.", "A real form can lie above another if it is made at high pressure or temperature. DFT can also misrank two forms, as r²SCAN puts rutile above anatase, and hcp Co above bcc.", "The gap in r²SCAN is typically 20 to 30% too narrow, by our tests."], "caution": "The crystal's structure or ground state is in some doubt; see the notes after the results.", "values": {"r²SCAN_gap_without_the_coupling_eV": 6.36, "r²SCAN_gap_with_the_coupling_eV": 6.36, "valence_top_at": "Γ", "conduction_bottom_at": "Γ", "valence_spin_splitting_meV": 0, "valence_spin_splitting_coefficient_α_eV_Å": "under 0.05", "conduction_spin_splitting_meV": 0, "conduction_spin_splitting_coefficient_α_eV_Å": "under 0.05"}, "measured": ["Measured on SiO2 (phase not stated): band gap 9.0 eV (indirect).", "Measured on SiO2 (phase not stated): band gap 9.1 eV (298 K).", "Measured on SiO2 (quartz, P3121): band gap 9.0 eV (approximate)."], "structure": {"cell": {"a": 18.546, "b": 5.013, "c": 23.824, "beta": 105.89}, "sites": [["Si", "4a", 0, 0.0393, 0], ["Si", "4a", 0.0224, 0.4466, 0.2408], ["Si", "4a", 0.0267, 0.0542, 0.8155], ["Si", "4a", 0.0955, 0.4615, 0.5345], ["Si", "4a", 0.1437, 0.4416, 0.6708], ["Si", "4a", 0.1815, 0.0621, 0.3987], ["Si", "4a", 0.2242, 0.4374, 0.9765], ["Si", "4a", 0.2432, 0.0587, 0.1988], ["Si", "4a", 0.2998, 0.0404, 0.8334], ["Si", "4a", 0.3724, 0.0477, 0.6404], ["Si", "4a", 0.38, 0.4524, 0.0666], ["Si", "4a", 0.3951, 0.4584, 0.3727], ["O", "4a", 0.0314, 0.141, 0.2627], ["O", "4a", 0.0312, 0.3386, -0.0017], ["O", "4a", 0.0351, 0.3594, 0.7967], ["O", "4a", 0.0709, 0.1607, 0.514], ["O", "4a", 0.084, 0.4943, 0.7068], ["O", "4a", 0.0926, 0.0101, 0.3739], ["O", "4a", 0.1037, 0.4986, 0.6029], ["O", "4a", 0.1751, 0.4761, 0.0224], ["O", "4a", 0.1711, 0.1354, 0.6801], ["O", "4a", 0.1957, 0.3652, 0.4215], ["O", "4a", 0.2167, 0.1345, 0.9529], ["O", "4a", 0.2153, 0.3647, 0.194], ["O", "4a", 0.2201, 0.0163, 0.3463], ["O", "4a", 0.2916, 0.0007, 0.7649], ["O", "4a", 0.2943, 0.0117, 0.155], ["O", "4a", 0.3108, 0.4981, 0.0093], ["O", "4a", 0.3245, 0.3426, 0.8523], ["O", "4a", 0.3637, 0.1575, 0.371], ["O", "4a", 0.3732, 0.3522, 0.6187], ["O", "4a", 0.3807, 0.1479, 0.0887], ["O", "4a", 0.4398, -0.0013, 0.1985], ["O", "4a", 0.4428, 0.469, 0.9379], ["O", "4a", 0.4469, 0.4888, 0.3287], ["O", "4a", 0.4573, 0.4875, 0.5503]], "relaxed_in": "r²SCAN", "starting_structure": "a measured one from the Crystallography Open Database"}, "ground_state": {"method": "r²SCAN", "program": "dft", "energy_above_hull_meV_per_atom": 7, "magnetic_order": "none"}, "notes_on_the_results": {"notes": ["Without the coupling, neither edge is a threefold level that lies clear of the other bands, so no split-off energy is given.", "Spins at the valence edge: the band's two branches lie within 1 meV of each other. Near Γ they have no splitting that is linear in k, or one with a coefficient under 0.05 eV Å.", "Spins at the conduction edge: the band's two branches lie within 1 meV of each other. Near Γ they have no splitting that is linear in k, or one with a coefficient under 0.05 eV Å.", "The remaining notes are on the crystal's structure and ground state.", "The crystal lies 7 meV per atom above another structure of this formula, a measured one (COD 9005017) in space group P3_221."]}, "run_times": {"this_property": ["r²SCAN+SOC single point with band energies (72 atoms, 12 k-points, with a search for the band edges over many further k-points): 7.5 min on 16 vCPUs (AMD EPYC)."]}}